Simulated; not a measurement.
{"formula": "Ag2GaAlTe4", "space_group": "I-4", "property": "point defect", "of": {"defect": "Al vacancy"}, "method": {"name": "HSE06 supercell at one k-point, with the atoms held where r²SCAN+rVV10 left them after a search in PBEsol, and corrected for its size", "program": "VASP 6.6.1, with our DFT code for the band gap and the permittivities, and pydefect 0.10.1 for the correction", "known_error": "This sort of defect wasn't checked systematically, but donors' levels deeper than 0.1 eV were 0.3 eV from measured ones on average, and anion vacancies' 0.5 eV."}, "notes": ["Charges from +3 to −3 were calculated, in a supercell of 48 atoms whose images lie 11.7 Å apart. There, at one mean-value k-point, away from Γ, VASP relaxed 36 defect structures with PBEsol, and then, with r²SCAN+rVV10, the best at each charge that the defect held. A relaxation stops, often at its first step in the second functional, once it is predicted to gain under 4 meV more in the first or 8 meV in the second, and that gain is counted. One that runs out of steps may have up to 50 meV left. The size correction (after Kumagai and Oba) uses a static permittivity of 10.6 to 10.8 by axis.", "At a charge of −1 or above, the vacancy's holes can bond the anions around it in many ways. So further starting structures brought those anions together, or moved one towards the empty site. The most promising new structures, if any, were also relaxed in r²SCAN+rVV10, and count where it finds them clearly lower. A still lower one isn't ruled out.", "Each charge's spin was chosen at a k-point that splits degenerate levels, and in PBEsol unless another came close there, so a higher one may be the true one.", "The remaining notes are on the crystal's structure and ground state.", "r²SCAN+rVV10 puts Cu's and Ag's filled d levels too high, so such a compound's gap is typically 0.6 to 1.1 eV too narrow, and can close.", "With spin–orbit coupling a gap in r²SCAN+rVV10 is usually too narrow, so it needn't be nearer the real one than the gap without."], "caution": "Some of these results are doubtful; see the notes after them.", "structure": {"cell": {"a": 6.339, "c": 12.021}, "sites": [["Ag", "2a", 0, 0, 0], ["Ag", "2c", 0, 0.5, 0.25], ["Ga", "2b", 0, 0, 0.5], ["Al", "2d", 0, 0.5, 0.75], ["Te", "8g", 0.2305, 0.25, 0.6254]], "relaxed_in": "r²SCAN+rVV10", "starting_structure": "a calculated one from the Open Quantum Materials Database"}, "values": {"host_band_gap_eV": 1.64, "stable_charges": [0, -1, -2, -3], "transition_levels": [{"charges": "0/-1", "above_valence_band_eV": 0.45, "below_conduction_band_eV": 1.19}, {"charges": "-1/-2", "above_valence_band_eV": 0.57, "below_conduction_band_eV": 1.08}, {"charges": "-2/-3", "above_valence_band_eV": 1.02, "below_conduction_band_eV": 0.62}]}, "ground_state": {"method": "r²SCAN+rVV10", "program": "our DFT code", "energy_above_hull_meV_per_atom": 1, "magnetic_order": "none"}, "notes_on_the_results": {"notes": ["VASP then ran HSE06 on seven of the defect's structures and on the perfect cell, with the atoms held. Those are the states that were stable in r²SCAN or might become so, and the hybrid hasn't tested any other charge. The valence-band top is the perfect cell's highest level, moved by r²SCAN's step from its k-point to the true top, and the gap of 1.6 eV is HSE06's by our DFT code. These values leave out spin–orbit coupling, which narrows the ground state's gap by 0.17 eV.", "As the Fermi level rises through the gap, the defect's charge goes from 0 to −1, then −2, then −3. (0/−1) lies 0.45 eV above the valence-band top and 1.19 eV below the conduction-band bottom. (−1/−2) lies 0.57 eV above the valence-band top and 1.08 eV below the conduction-band bottom. (−2/−3) lies 1.02 eV above the valence-band top and 0.62 eV below the conduction-band bottom. No positive state was found to be stable in the gap (though the crossing (+2/0) lies only 0.08 eV inside the valence band).", "Counting from the valence-band top, the study from r²SCAN+rVV10's energies, in the same gap, has (0/−1) at 0.21 eV; (−1/−2) at 0.68 eV; (−2/−3) at 1.11 eV. Not all of that study's levels are settled.", "At a charge of −3, its 4 nearest Te (at first 2.62 Å away) move about 0.25 Å inwards. At a charge of −2, with one unpaired electron and 51% of the atoms' spin on two Te, its 4 nearest Te (at first 2.62 Å away) move about 0.25 Å inwards. At a charge of −1, with two unpaired electrons and 55% of the atoms' spin on four Te, its 4 nearest Te (at first 2.62 Å away) move about 0.25 Å inwards. At a charge of 0, with one unpaired electron and 54% of the atoms' spin on two Te, its 4 nearest Te (at first 2.62 Å away) move by 0.1 to 0.7 Å inwards, and two Te have formed a bond of 2.97 Å.", "The charge −1 is stable by only 0.06 eV, which is within this method's error, so it may not be stable at all."]}, "run_times": {"this_property": ["Our DFT code, r²SCAN single point, 2 runs (8 atoms): 11 s (36 k-points) and 14 s (144 k-points) on 4 vCPUs.", "Our DFT code, r²SCAN single point with band energies, 3 runs (8 atoms): from 9 s (75 k-points, bands at 4 k-points) to 19 s (36 k-points, bands at 62 k-points) on 4 vCPUs (AMD EPYC), summing to 39 s.", "Our DFT code, HSE06 single point with band energies (8 atoms, 75 k-points, bands at 4 k-points): 2.1 min on 16 vCPUs (AMD EPYC).", "Our DFT code, r²SCAN DFPT Γ-point phonons, permittivity and Born charges with their ground state (8 atoms, 5×5×5 k-mesh, 7×7×7 k-mesh for the density and further k-points of its own for the field's response): 86 s on 16 vCPUs (AMD EPYC).", "pydefect, finite-size charge corrections, 56 runs: 2 to 4 s each on 4 vCPUs, summing to 2.0 min.", "Its runs, timed or not, include those on the perfect crystal, and the semilocal search for the defect's structures."]}}